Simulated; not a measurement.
{"title": "HI turning OH into H₂O, on GaN(10-10), with one OH on each top Ga and one H on each top N", "sort": "an anion's removal by an acid", "process": "chemical etching, by neutral molecules or atoms in a vacuum, with no ions, light or solvent", "equation": "*Ga + *OH + HI(g) → *Ga–I + H₂O(g)", "notation": "A star marks an atom that is bound to the rest of the solid, a dot a dangling bond, and (g) one molecule or atom in the gas.", "surface": "GaN(10-10), with one OH on each top Ga and one H on each top N.", "molecules": ["HI, hydrogen iodide"], "series": [{"series": "A molecule parts over two of the surface's atoms (the proton's relay: none; the surface: GaN(10-10), with one OH on each top Ga and one H on each top N; the atoms to which its halves are drawn: Ga and OH)", "what_changes": "the etchant", "here": "HI"}, {"series": "A molecule parts over two of the surface's atoms (the etchant: HI; the proton's relay: none; the atoms to which its halves are drawn: a cation and OH)", "what_changes": "the surface and its site", "here": "GaN(10-10), with one OH on each top Ga and one H on each top N; Ga and OH"}], "method": {"slab": "The slab was cut from the bulk crystal, with 4 bilayers and the same ending on its back. That and the lowest 2 bilayers are held. The best arrangements from annealing with the learned potential PET-MAD-S were at most 0.01 eV lower in DFT. For this record DFT relaxed all but the 66 held atoms of the slab's 132 (Ga₄₈N₄₈H₂₄O₁₂), in a periodic cell of 10.85 by 10.35 Å at 118° (0.99 nm²) that is 27.5 Å high. The cell's sides and the held atoms' places were set beforehand, with our DFT code, another plane-wave PAW code.", "dft": "Plane-wave PAW DFT in VASP 6.6.1, with a cutoff of 500 eV, the Γ point alone, Gaussian smearing of 0.01 eV and a dipole correction. Each gas is one molecule in a box, at the same cutoff. The PAW datasets are VASP's Ga_d, H_GW, I, N_GW_new and O_GW_new, whose projectors are applied in real space on slabs. Structures were converged on r²SCAN+rVV10's own forces, to 0.03 eV/Å unless a doubt says otherwise, by our optimiser, in which a learned potential only chooses the next point. Each energy is then a single point from a fresh start, with its total moment held at a whole number. Where a closed shell on a slab had orbitals that polarise easily, or a narrow gap, a start with opposed moments was tried too, and a triplet if that won, if the gap was narrow or, in r²SCAN+rVV10, if one atom had filled and empty levels close together. A molecule with a small gap was tried at other total moments. Other methods began from r²SCAN+rVV10's moments, and on a slab kept an open shell's total. The lowest state is given, and that search can miss a lower one. The values in HSE06-D3(BJ), rev-vdW-DF2 and RPBE are such single points on r²SCAN+rVV10's structures, and not those methods' own minima or saddles. RPBE has no dispersion term, so can put a state that dispersion binds, as it does a large adsorbed molecule, far too high. Short launches in RPBE start each run, seed its spins, and print the charges of r²SCAN+rVV10's orbitals, which they then hold still. Their energies and forces, of which VASP can warn, aren't used. HSE06's exact exchange is on VASP's coarser grid (PRECFOCK = Fast), which by an estimate puts about 1% of such cases off by 0.02 to 0.05 eV, or over 10% of a small value.", "search": "Paths were searched with the potential PET-MAD (PET-MAD-S 1.6, learned from r²SCAN without spin), with D3(BJ) added. From 3 choices of reacting atoms it relaxed 155 poses with the bonds half made, tried to climb from 5 of them to saddles, and drove the bonds from 16 other starts, and found 14 paths, repeats included. The choices were of these sorts: over two bonded atoms; over two atoms that aren't bonded. 4 of the lowest paths were then tried in DFT. The record gives one that runs downhill from the gas if there is one, and otherwise the lowest, preferring those without side reactions. A lower path, or another reaction altogether, may exist. Any barrier between the gas and the path's start wasn't searched for in DFT. Beside those counts, a second search from 23 new starts, with another learned potential, offered DFT two further paths. The lowest product was also sought by a second search, from new starts.", "zero_point_terms": "They are harmonic, from the vibrations of 15 atoms at and around the reacting bonds, with all the others held. DFT's are from central differences of 0.03 Å, which soften the turning of an X–H, so that a free H₂'s or HF's reads up to about 200i cm⁻¹. "}, "known_errors": ["This sort of step hasn't been checked against measurements. Where 17 saddles from the same search were set against experiments, mostly for small molecules on silicon and metals, r²SCAN+rVV10's energy from the gas was off by 0.38 eV on average (70% of their mean size), and too low in 16. These checks, and any counts of repeated searches, are from calculations in our DFT code, another code. The quickest 26 of 28 steps that were searched afresh in both codes had the same sort of outcome, though in one a search found only a part of the path. Their r²SCAN+rVV10 barriers and other energies differed by a mean 0.018 eV (under 2%), and by at most 0.05 eV but for two reaction energies (0.13 and 0.28 eV), whose searches probably found different products. The other 2 weren't compared.", "In a random 44 steps with a whole barrier, a harder search from another seed moved that by a mean 0.04 eV (3%), and lowered no highest saddle by over 0.05 eV, but in two it found only a barrier 0.3 or 0.5 eV (5 or 48%) higher. Of eight with a partial or stray path, it lowered one by 1.05 eV (75% of those barriers' mean). Of 11 with no barrier, it gave a saddle in one. ", "Energies are electronic ones, extrapolated to no smearing, with no zero-point, thermal or entropy terms and no spin–orbit coupling. They hold for this slab and coverage, and the slab's size wasn't varied for this case."], "doubts": ["Some of these results are doubtful; see the notes after them."], "reacting_bonds": {"mechanism_searched": "The molecule's I goes to Ga. Its H goes to OH, which leaves as H₂O.", "site_and_mechanism": "over two atoms that aren't bonded", "bonds_to_form": ["Ga85–I133", "O101–H134"], "bonds_to_break": ["I133–H134"], "bonds_free_to_break_or_stay": ["O101–Ga87"]}, "outcome": "No saddle was found. The atoms were dragged into the product's bonding, and fell out of it when they were let go. So as far as it was followed, the step needs only the rise to the products apart. The rest of the way to the gas wasn't calculated.", "values": [{"quantity": "rise with no saddle", "definition": "The energy of the products apart less that of the path's start. r²SCAN+rVV10 found no saddle on the way. The other methods didn't test for one.", "eV": {"r²SCAN+rVV10": 0.43, "HSE06-D3(BJ)": 0.3, "rev-vdW-DF2": 0.3, "RPBE": -0.15}, "agreement": "The slab's 3 methods with dispersion span 0.13 eV, or 30% of r²SCAN+rVV10's value. RPBE, without dispersion, has the opposite sign to r²SCAN+rVV10.", "zero_point_term_to_add_eV": {"r²SCAN+rVV10": -0.09}}, {"quantity": "largest rise", "definition": "Each method's own largest rise from one state to a later one, between the reactants and the products, among the states that it calculated. In r²SCAN+rVV10 it's from the path's start to the products apart.", "eV": {"r²SCAN+rVV10": 0.43, "HSE06-D3(BJ)": 0.3, "rev-vdW-DF2": 0.3, "RPBE": 0.0}, "agreement": "The slab's 3 methods with dispersion span 0.13 eV, or 30% of r²SCAN+rVV10's value.", "zero_point_term_to_add_eV": {"r²SCAN+rVV10": -0.09}}, {"quantity": "reaction energy", "definition": "The energy of the products apart less that of the reactants apart. It's negative where the step releases energy. The surface after was relaxed from this path's end, and may not be in its lowest form.", "eV": {"r²SCAN+rVV10": -0.7, "HSE06-D3(BJ)": -0.94, "rev-vdW-DF2": -0.67, "RPBE": -0.47}, "agreement": "The slab's 3 methods with dispersion agree on the sign, and span 0.27 eV, or 39% of r²SCAN+rVV10's value. RPBE, without dispersion, has the same sign as r²SCAN+rVV10.", "zero_point_term_to_add_eV": {"r²SCAN+rVV10": 0.07}}], "states": {"about": "All of these are r²SCAN+rVV10's, unless a key names another method. An atom's number is its place in the cell, and a bonded neighbour is any atom within about 1.3 times the sum of the covalent radii, which at a saddle can be a mere contact. Energies count from the surface before the step, with any arriving gas far away. Stiff vibrations are the harmonic ones above 1300 cm⁻¹, of the atoms around the reacting bonds alone. A slab's gap and edges are those of the whole thin slab at its k-points, surface states and underside included, so they aren't the material's own. Where a molecule has no bound empty level, its LUMO is a state of its box. The dipole is the whole cell's, and is positive where its positive end is on top. Bader's charges are from VASP's smooth valence density, in basins that critic2 found, and in tests lay up to 0.23 e from those of our DFT code (about 6% of Si's, and 10% of H's). ", "in_order": [{"state": "the surface before the step", "is": "a minimum", "lengths_Å": {"O101–Ga87": 1.83}, "stiff_vibrations_per_cm": [3345, 3348, 3713, 3718], "bonded_neighbours_Å": {"Ga85": "O97 1.83, N79 1.94, N81 1.95, N91 1.95", "Ga87": "O101 1.83, N81 1.94, N83 1.95, N93 1.95", "O101": "H102 0.97, Ga87 1.83"}, "bader_charges_e": {"Ga85": 1.7, "Ga87": 1.7, "O101": -1.31}, "gap_eV": {"r²SCAN+rVV10": 2.88, "HSE06-D3(BJ)": 3.84}, "band_edges_from_the_vacuum_eV": {"r²SCAN+rVV10": {"highest_filled": -6.52, "lowest_empty": -3.64}, "HSE06-D3(BJ)": {"highest_filled": -7.14, "lowest_empty": -3.3}}, "dipole_e_Å": -0.02}, {"state": "the arriving gas", "is": "a molecule of HI", "lengths_Å": {"I133–H134": 1.61}, "stiff_vibrations_per_cm": [2345], "bonded_neighbours_Å": {"I133": "H134 1.61", "H134": "I133 1.61"}, "bader_charges_e": {"I133": 0.04, "H134": -0.04}, "homo_lumo_gap_eV": {"r²SCAN+rVV10": 5.61, "HSE06-D3(BJ)": 6.2}}, {"state": "the path's start", "is": "a minimum", "energy_eV": -1.12, "lengths_Å": {"Ga85–I133": 3.89, "O101–H134": 1.02, "I133–H134": 2.26, "O101–Ga87": 1.94}, "stiff_vibrations_per_cm": [1570, 2689, 2785, 3271, 3305, 3517], "bonded_neighbours_Å": {"Ga85": "O97 1.83, N91 1.94, N79 1.95, N81 1.97", "Ga87": "N81 1.92, N93 1.92, N83 1.93, O101 1.94", "O101": "H134 1.02, H102 1.02, Ga87 1.94", "I133": "none", "H134": "O101 1.02"}, "bader_charges_e": {"Ga85": 1.7, "Ga87": 1.69, "O101": -1.33, "I133": -0.67, "H134": 0.61, "sum over the atoms from the gas": -0.06}, "gap_eV": {"r²SCAN+rVV10": 1.89, "HSE06-D3(BJ)": 2.63}, "dipole_e_Å": -0.49}, {"state": "the path's end", "is": "no minimum, but the point to which the atoms were dragged", "energy_eV": -0.84, "lengths_Å": {"Ga85–I133": 3.2, "O101–H134": 0.98, "I133–H134": 2.62, "O101–Ga87": 1.98}}, {"state": "the surface after the step", "is": "a minimum", "lengths_Å": {"Ga85–I133": 4.04}, "stiff_vibrations_per_cm": [3337, 3339, 3711], "bonded_neighbours_Å": {"Ga85": "O97 1.83, N79 1.94, N91 1.95, N81 1.96", "Ga87": "N93 1.94, N83 1.94, N81 1.95, I133 2.56", "I133": "Ga87 2.56"}, "bader_charges_e": {"Ga85": 1.7, "Ga87": 1.49, "I133": -0.46}, "gap_eV": {"r²SCAN+rVV10": 2.89, "HSE06-D3(BJ)": 3.85}, "band_edges_from_the_vacuum_eV": {"r²SCAN+rVV10": {"highest_filled": -6.75, "lowest_empty": -3.86}, "HSE06-D3(BJ)": {"highest_filled": -7.37, "lowest_empty": -3.53}}, "dipole_e_Å": -0.14, "other_bonds_since_the_reactants": "Ga87–I133 formed"}, {"state": "the leaving gas", "is": "a molecule of H₂O", "lengths_Å": {"O101–H134": 0.96}, "stiff_vibrations_per_cm": [1633, 3778, 3881], "bonded_neighbours_Å": {"O101": "H134 0.96, H102 0.96", "H134": "O101 0.96"}, "bader_charges_e": {"O101": -1.24, "H134": 0.63}, "homo_lumo_gap_eV": {"r²SCAN+rVV10": 7.2, "HSE06-D3(BJ)": 7.96}}]}, "structures": {"about": "Positions in Å of the reacting groups and the atoms that hold them, with the vacuum along +z. The minima and saddles are r²SCAN+rVV10's. The slab is periodic in its plane, so two bonded atoms may be printed a cell apart.", "the path's start": "N79 -3.40 6.26 16.40; N81 -0.60 7.78 16.47; N83 2.19 9.29 16.41; Ga85 -2.32 7.54 17.41; Ga87 0.50 9.11 17.31; N91 -3.22 9.26 17.31; N93 -0.42 10.80 17.30; O97 -2.19 6.64 18.99; O101 1.15 8.65 19.08; H102 2.02 9.14 19.28; I133 -1.54 9.62 20.61; H134 0.44 8.90 19.76", "the surface after the step": "N79 -3.41 6.26 16.41; N81 -0.61 7.78 16.46; N83 2.18 9.29 16.47; Ga85 -2.32 7.54 17.38; Ga87 0.48 9.10 17.39; N91 -3.22 9.26 17.31; N93 -0.44 10.80 17.29; O97 -2.29 6.74 19.03; I133 0.70 8.51 19.87"}, "notes_on_the_results": {"doubts": ["The path's start is a minimum at -1.12 eV in r²SCAN+rVV10, in which I133–H134 parted already. No saddle was located for that, and the path covers only the way on from there."]}, "run_times": ["search for the step's paths with the learned potential PET-MAD and D3(BJ) (134 atoms): 4,773 s on 16 vCPUs (AMD EPYC).", "starts for a second search with the learned potential PET-MAD and D3(BJ) (134 atoms): 275 s on 8 vCPUs (AMD EPYC).", "searches for saddles and their ends with a learned potential, and not DFT (134 atoms): 145 s on one shared H100.", "single points on a second search's paths with the learned potential PET-MAD and D3(BJ) (134 atoms): 105 s on 4 vCPUs (AMD EPYC).", "r²SCAN+rVV10 relaxation in VASP, with the learned potential PET-MAD choosing the steps (132 atoms): 1,681 s on 16 vCPUs (AMD EPYC).", "r²SCAN+rVV10 single point in VASP, after a rough start in RPBE, 7 runs (131 to 134 atoms): 333 to 562 s each on 32 vCPUs (AMD EPYC, Intel Xeon).", "r²SCAN+rVV10 relaxation of a molecule in VASP, with the learned potential PET-MAD choosing the steps, 2 runs (2 to 3 atoms): 52 to 94 s each on 8 vCPUs (AMD EPYC).", "r²SCAN+rVV10 single point of a molecule in VASP, after a rough start in RPBE, 2 runs (2 to 3 atoms): 97 to 125 s each on 8 vCPUs (AMD EPYC).", "r²SCAN+rVV10 search for saddles and their ends in VASP, with the learned potential PET-MAD choosing the steps (134 atoms): 9,281 s on 32 vCPUs (AMD EPYC).", "search for the lowest product with the learned potential PET-MAD and D3(BJ) (134 atoms): 307 s on 16 vCPUs (AMD EPYC).", "first guesses at the step's saddles with the learned potential PET-MAD and D3(BJ) (134 atoms): 345 s on 16 vCPUs (AMD EPYC).", "relaxations with a learned potential, and not DFT (131 atoms): 18 s on one shared H100.", "relaxations with the learned potential PET-MAD and D3(BJ) (131 atoms): 40 s on 8 vCPUs (AMD EPYC).", "r²SCAN+rVV10 relaxation in VASP, with the learned potential PET-MAD choosing the steps, 4 runs (131 atoms): 390 to 1,966 s each on 32 vCPUs (AMD EPYC, Intel Xeon).", "rev-vdW-DF2 single point in VASP, after a rough start in RPBE, 4 runs (131 to 134 atoms): 239 to 435 s each on 16 vCPUs (AMD EPYC, Intel Xeon).", "RPBE single point in VASP, after a rough start in RPBE, 4 runs (131 to 134 atoms): 314 to 401 s each on 16 vCPUs (AMD EPYC, Intel Xeon).", "HSE06-D3(BJ) single point in VASP, after a rough start in RPBE, 4 runs (131 to 134 atoms): 596 to 1,079 s each on 32 vCPUs (AMD EPYC, Intel Xeon).", "rev-vdW-DF2 single point of a molecule in VASP, after a rough start in RPBE, 2 runs (2 to 3 atoms): 25 to 33 s each on 8 vCPUs (AMD EPYC).", "RPBE single point of a molecule in VASP, after a rough start in RPBE, 2 runs (2 to 3 atoms): 17 to 20 s each on 8 vCPUs (AMD EPYC).", "HSE06-D3(BJ) single point of a molecule in VASP, after a rough start in RPBE, 2 runs (2 to 3 atoms): 22 to 26 s each on 8 vCPUs (AMD EPYC).", "r²SCAN+rVV10 force constants by finite differences in VASP, 3 runs (131 to 134 atoms): 6,222 to 13,439 s each on 32 vCPUs (AMD EPYC).", "r²SCAN+rVV10 force constants by finite differences in VASP, 2 runs (2 to 3 atoms): 300 to 325 s each on 8 vCPUs (AMD EPYC)."]}